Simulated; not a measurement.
{"formula": "Zr5Ir6In", "space_group": "Immm", "property": "optical response and colour of a metal", "method": {"name": "r²SCAN", "program": "dft", "known_error": "In our tests on 21 metals, its reflectance near 633 nm missed the measured one by 4 percentage points in the median, but by 19 to 28 in copper, TiN and AuAl₂, and in an earlier test by 38 in VN."}, "notes": ["The spectrum is that of independent particles, without local fields or spin–orbit coupling. The free electrons' damping isn't calculated, but taken as 0.1 eV. The transitions between bands are smeared by 0.1 eV, and their lifetimes, which would smooth peaks and dips, are left out.", "A reflectance is a flat surface's at normal incidence, and the colour is that of its mirror reflection in daylight. They and ε are means over polarisations. The film is free-standing and has that mean ε, and the sunlight is AM1.5G. The sphere is far smaller than the wavelength, and a value for a range is a mean over photon energy. The dip is the lowest clear local minimum from 390 to 750 nm, and its place is only rough.", "The lowest plasmon is taken as the first energy at which ε₁ rises through zero with an ε₂ under 2, or under 5 if that zero is sharp. The strongest peak of energy loss can lie far higher. Over 8 eV ε₁ often grazes zero, so the plasmon can be many eV wide, and another zero could have counted. Its energy hasn't been tested against measurement."], "values": {"unscreened_plasma_energy_of_free_electrons_eV": 3.79, "least_unscreened_plasma_energy_over_polarisations_eV": 2.71, "polarisation_of_plasmon_and_onset": "along b", "lowest_plasmon_eV": 13.65, "interband_onset_eV": null, "reflectance_percent": {"450 nm": 47, "550 nm": 52, "633 nm": 55, "650 nm": 56}, "permittivity_at_633_nm": {"ε1": 1.9, "ε2": 24}, "dip_in_reflectance": {"wavelength_nm": 460, "reflectance_percent": 47}, "interband_ε2": {"0.5 eV": 33, "0.75 eV": 41, "1 eV": 33, "1.25 eV": 31, "1.5 eV": 30, "2 eV": 24, "3 eV": 18, "5 eV": 13}, "colour_CIELAB": {"L*": 78, "a*": 1, "b*": 5, "C*": 5}, "sunlight_absorbed_by_an_opaque_piece_percent": 43, "daylight_through_a_10_nm_film_percent": 21, "width_of_hyperbolic_range_eV": 0.0, "absorption_of_a_small_sphere_in_water_um2_per_um3": {"400 to 700 nm": 12, "700 to 1350 nm": 4.3}, "mean_interband_ε2_from_800_to_2500_nm": 34}, "structure": {"cell": {"a": 4.376, "b": 7.321, "c": 13.118}, "sites": [["Zr", "2a", 0, 0, 0], ["Zr", "4i", 0, 0, 0.3329], ["Zr", "4j", 0.5, 0, 0.1601], ["Ir", "4h", 0, 0.2435, 0.5], ["Ir", "8l", 0, 0.255, 0.169], ["In", "2d", 0.5, 0, 0.5]], "relaxed_in": "r²SCAN", "starting_structure": "a calculated one from the Alexandria database"}, "ground_state": {"method": "r²SCAN", "program": "dft", "energy_above_hull_meV_per_atom": 73, "magnetic_order": "none"}, "notes_on_the_results": {"notes": ["The free electrons' plasma energy is 3.79 eV (2.9 along a, 5.2 along b and 2.7 along c). The plasmon is given for light polarised along b, where the crystal conducts best. That polarisation's ε₁ first rises through zero at 1.62 eV, but with an ε₂ of 18 that is too damped to count as a plasmon. The lowest zero that is sharp, or has little loss, is the plasmon at 13.65 eV.", "For light polarised along b, the ε₂ of the transitions between bands is already over 1 at 0.3 eV, the lowest energy that is looked at, so no onset is given. A clear window, in which it stays under 1 just above the plasmon, is looked for only where the plasmon lies under 5 eV.", "At 633 nm, depending on the polarisation, it reflects 58% along a, 50% along b and 57% along c, a contrast of 8 points.", "The absorption of a small sphere of it in water has no strong, clear peak between 0.5 and 5 eV, but rises to 40 μm² per μm³ by 5 eV. The sphere's plasmon needs ε₁ near −3.5 and a small ε₂.", "From 0.44 eV to 1.61 eV, ε₁ is negative for one polarisation and positive for another, and that is the widest of several such stretches. But to count as hyperbolic it has to be larger in size than ε₂ in both, and no such range is 0.05 eV wide. Within that stretch it comes nearest at 0.63 eV, where ε is 27 + 38i along a, −52 + 48i along b and 22 + 38i along c."]}, "run_times": {"this_property": ["r²SCAN single point with independent-particle optics (12 atoms, 300 k-points, 150-point k-mesh for the optics, 206 bands, k·p interpolation between the k-points): 3.3 min on 4 vCPUs (Intel Xeon)."]}}